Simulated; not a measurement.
{"formula": "NaErO2", "space_group": "C2/c", "property": "point defect", "of": {"defect": "Er on Na's site", "site": ["Na", "4e", 0, 0.8198, 0.25]}, "method": {"name": "DD-RSH-CAM supercell at one k-point, with the atoms held where r²SCAN left them after a search in PBEsol, and corrected for its size, with the 4f electrons of Er held in the core, as many as Er³⁺ has", "program": "VASP 6.6.1, with our DFT code for the band gap and the permittivities, and pydefect 0.10.1 for the correction", "known_error": "This sort of defect wasn't checked systematically, but donors' levels deeper than 0.1 eV were 0.4 eV from measured ones on average, and anion vacancies' 0.2 eV; any level at which the 4f shell of Er gains or loses an electron is missing, and so is any charge that needs one."}, "notes": ["Each charge's spin was chosen at a k-point that splits degenerate levels, and in PBEsol unless another came close there, so a higher one may be the true one. Only the nearest neighbours are listed, so longer bonds may be left out.", "In our tests on nine oxides of Zn, Cd or main-group metals, DD-RSH-CAM's gap was always wider than the measured one, by 0.7 eV on average. So this gap may be too wide, and levels may lie nearer one edge or both than is given.", "The remaining notes are on the crystal's structure and ground state.", "Er is calculated as trivalent, with its 4f electrons held in the core, so their moment and levels are left out. Its PAW file is pslibrary's, regenerated with an added f projector that was set by agreement with VASP.", "The gap in r²SCAN is usually too narrow, but the 4f levels that are left out, above all Pr's and Tb's, can really lie inside a wide gap, and make the real one narrower still."], "caution": "Some of these results are doubtful; see the notes after them.", "structure": {"cell": {"a": 6.565, "b": 13.037, "c": 5.847, "beta": 122.92}, "sites": [["Na", "4e", 0, 0.0557, 0.25], ["Na", "4e", 0, 0.8198, 0.25], ["Er", "4e", 0, 0.3067, 0.25], ["Er", "4e", 0, 0.5672, 0.25], ["O", "8f", 0.2056, 0.4365, 0.2082], ["O", "8f", 0.2296, 0.3119, 0.7099]], "relaxed_in": "r²SCAN", "starting_structure": "a measured one from the Crystallography Open Database"}, "values": {"host_band_gap_eV": 7.55, "stable_charges": null, "transition_levels": [{"charges": "+2/0", "above_valence_band_eV": null, "below_conduction_band_eV": null}, {"charges": "0/-1", "above_valence_band_eV": null, "below_conduction_band_eV": null}, {"charges": "-1/-2", "above_valence_band_eV": null, "below_conduction_band_eV": null}]}, "ground_state": {"method": "r²SCAN", "program": "our DFT code", "energy_above_hull_meV_per_atom": 0, "magnetic_order_without_4f_moments": "none"}, "notes_on_the_results": {"notes": ["Charges from +2 to −4 were calculated, in a supercell of 64 atoms whose images lie 9.8 Å apart. There, at one mean-value k-point, away from Γ, VASP relaxed 29 defect structures with PBEsol, and then, with r²SCAN, the best at each charge that the defect held. A relaxation stops, often at its first step in the second functional, once it is predicted to gain under 4 meV more in the first or 8 meV in the second, and that gain is counted. One that runs out of steps may have up to 50 meV left. The size correction (after Kumagai and Oba) uses a static permittivity of 10.8 to 19.1 by axis. Of two sites it is on the one that is lowest at a charge of +2, by 0.09 eV in PBEsol. Its other charges were started only there, and on another site its levels may differ.", "VASP then ran DD-RSH-CAM on six of the defect's structures and on the perfect cell, with the atoms held. Those are the states that were stable in r²SCAN or might become so, and the hybrid hasn't tested any other charge. The valence-band top is the perfect cell's highest level, moved by r²SCAN's step from its k-point to the true top, and the gap of 7.6 eV is DD-RSH-CAM's by our DFT code. The 4f electrons of Er are held in the core, so any band edge, level or trapping that they would bring is left out. DD-RSH-CAM's share of exact exchange falls from 100% at short range to 29% at long range, which is the inverse of the crystal's electronic permittivity, and is half way between at 0.4 Å.", "As the Fermi level rises through the gap, the defect's charge seems to go from +2 to 0, then −1, then −2. (+2/0) isn't settled: at a charge of +1, the search for a trapped electron found only one that has at most a quarter of its orbital on any one atom, and whose depth this method can't give. Such a carrier can still be a small polaron that one atom shares with its neighbours. By r²SCAN or r²SCAN+rVV10, with the self-interaction taken out, most that we examined had over two thirds of their orbital on seven atoms. Whatever that state's energy, the charges +2 and 0 cross 6.80 eV above the valence-band top and 0.76 eV below the conduction-band bottom. The charge of 0 may not be stable at all, since the state at a charge of +1 may lie lower. (0/−1) isn't settled, and came out 7.24 eV above the valence-band top and 0.31 eV below the conduction-band bottom. (−1/−2) isn't settled, and came out 7.51 eV above the valence-band top and 0.04 eV below the conduction-band bottom.", "Counting from the valence-band top, the study from r²SCAN's energies, in HSE06's gap of 5.9 eV, has (+2/0) unsettled at 5.40 eV; (0/−1) at 5.87 eV. That puts (0/−1) 0.01 eV below HSE06's conduction-band bottom. Not all of that study's levels are settled.", "At a charge of +2, it has 6 O at 2.22 to 2.47 Å, where Na had 6 O at 2.37 to 2.65 Å. At a charge of 0, it has 6 O at 2.24 to 2.71 Å, where Na had 6 O at 2.37 to 2.65 Å. At a charge of −1, with three unpaired electrons and 35% of the atoms' spin on one Er, it has 6 O at 2.37 to 2.53 Å, where Na had 6 O at 2.37 to 2.65 Å. At a charge of −2, with two unpaired electrons and 38% of the atoms' spin on one Er, it has 6 O at 2.37 to 2.60 Å, where Na had 6 O at 2.37 to 2.65 Å.", "That near the conduction-band bottom, and at so high a charge, (−1/−2) may not lie in the gap at all, given the error of the correction for the cell's size.", "In r²SCAN another spin lay about as low at a charge of 0. The hybrid wasn't run with that spin, so such a charge may be more stable than it seems here."]}, "run_times": {"this_property": ["Our DFT code, r²SCAN DFPT permittivity and Born charges with their ground state (16 atoms, 48 k-points, 576-point k-mesh for the field's response in a reduced basis): 3.2 min on 16 vCPUs (AMD EPYC).", "Our DFT code, RPA@r²SCAN dielectric matrix at one q-point with its ground state (16 atoms, 3 k-points, 876 empty bands, 150 eV screening cutoff): 20 s on 16 vCPUs (Intel Xeon).", "Our DFT code, DD-RSH-CAM single point (16 atoms, 36 k-points): 45 s on 16 vCPUs (AMD EPYC).", "Our DFT code, DD-RSH-CAM's screened stand-in single point with band energies (16 atoms, 36 k-points, bands at 2 k-points): 75 s on 16 vCPUs (AMD EPYC).", "Our DFT code, r²SCAN single point (16 atoms, 48 k-points): 14 s on 4 vCPUs (AMD EPYC).", "Our DFT code, HSE06 single point with band energies (16 atoms, 36 k-points, bands at 2 k-points): 74 s on 16 vCPUs (AMD EPYC).", "Our DFT code, r²SCAN single point with band energies (16 atoms, 90 k-points, bands at 4 k-points): 19 s on 4 vCPUs (AMD EPYC).", "Our DFT code, r²SCAN DFPT Γ-point phonons, permittivity and Born charges with their ground state (16 atoms, 48 k-points, 576-point k-mesh for the field's response in a reduced basis): 6.7 min on 16 vCPUs (AMD EPYC).", "pydefect, finite-size charge corrections, 41 runs: 2 to 4 s each on 4 vCPUs, summing to 89 s.", "Its runs, timed or not, include those on the perfect crystal, and the semilocal search for the defect's structures."]}}